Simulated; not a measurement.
{"formula": "AlI3", "space_group": "P2_1/c", "property": "relaxed structure and ground state", "method": {"name": "MS2", "program": "VASP 6.6.1", "in_general": "The crystal is relaxed with density functional theory in VASP, a plane-wave PAW code, using MS2, a meta-GGA functional, with spin. DFT starts from a learned potential's guess (PET-MAD or PET-OMat) where that lies near the starting structure, and from the starting structure too where the guess goes far. A few collinear magnetic orders are tried wherever a moment survives, and the relaxation keeps the starting symmetry unless such an order lowers it. All this is at 0 K, for perfectly ordered crystals, without zero-point energy, spin–orbit coupling, a Hubbard U or long-range dispersion forces. VASP gives the energies, forces and stresses, and our own optimiser moves the atoms and the cell, with the stress corrected for the finite cutoff. In our tests, runs on one structure settled in states up to 0.17 eV per atom apart, and volumes were up to 8% too small.", "caveats": ["Spin–orbit coupling, which is left out, may narrow this gap. In our tests on 207 iodides, pooled over methods from PBE and r²SCAN to hybrids and G₀W₀, it took 0.2 eV off the gap in the median, and up to 0.5."]}, "structure": {"cell": {"a": 9.952, "b": 6.433, "c": 12.319, "beta": 107.98}, "sites": [["Al", "4e", 0.1897, 0.0036, 0.047], ["I", "4e", 0.0015, 0.7156, 0.3885], ["I", "4e", 0.3178, 0.2609, 0.4536], ["I", "4e", 0.324, 0.727, 0.7045]], "relaxed_in": "MS2", "starting_structure": "a measured one from the Crystallography Open Database", "before_relaxation": {"space_group": "P2_1/c", "cell": {"a": 9.591, "b": 6.069, "c": 11.902, "beta": 108.05}, "sites": [["Al", "4e", 0.1947, 0.0019, 0.0485], ["I", "4e", 0.0008, 0.7312, 0.3833], ["I", "4e", 0.3274, 0.2495, 0.4538], ["I", "4e", 0.3295, 0.7448, 0.7094]]}}, "values": {"volume_Å3_per_atom": 46.89, "density_g_per_cm3": 3.61, "formation_energy_eV_per_atom": -0.684, "band_gap_eV": 3.7, "least_direct_gap_eV": 3.72, "magnetic_order": "none"}, "measured": ["Measured at an unlisted temperature: a = 9.591 Å, b = 6.069 Å, c = 11.902 Å and β = 108.05° (Zeitschrift für Kristallographie 219, 88, 2004; COD 8104000). The relaxed volume is 13.9% larger. In the measured cell, the relaxed fractional coordinates put every atom within 0.13 Å of its measured place."], "notes_on_the_results": {"notes": ["Relaxed AlI₃: space group P2_1/c, 16 atoms in the primitive cell, 46.89 Å³ per atom, 3.61 g/cm³", "Neighbours: Al has 4 I (2 at 2.48, 1 at 2.65 and 1 at 2.66 Å) [AlI₄ tetrahedron, angles 95 to 120°]. I1 has 2 Al at 2.65 and 2.66 Å (85° apart). I2 has 1 Al at 2.48 Å. I3 has 1 Al at 2.48 Å. The shortest Al–Al distance is 3.59 Å.", "The strongest bonds, judged by their lengths, form separate Al₂I₆ groups, and the shortest contact between those is I–I at 4.40 Å.", "Formation energy: −0.684 eV per atom, from fcc Al (space group Fm-3m) and solid I₂ (space group Cmce).", "Magnetism: no moments survive from a start with parallel spins.", "Band gap (MS2): 3.70 eV, indirect, from a point near k = (0.43, 0.44, 0.15) to Γ. The least direct gap is 3.72 eV, at Γ. Spin–orbit coupling, which is left out, may narrow this gap. In our tests on 207 iodides, pooled over methods from PBE and r²SCAN to hybrids and G₀W₀, it took 0.2 eV off the gap in the median, and up to 0.5. Here k is in the reciprocal axes of the conventional cell."]}, "run_times": {"this_calculation": ["VASP, MS2 single point (16 atoms, 9 k-points, spin-polarised, light settings): 3.5 min on 4 vCPUs (Intel Xeon).", "The learned potential PET-OMat, finite-difference Hessian to precondition DFT's relaxation, 2 runs (16 atoms): 9 to 11 s each on 4 vCPUs.", "VASP, MS2 relaxation, 2 runs (16 atoms): 6.8 min (9 k-points, 5 steps) and 9.9 min (36 k-points, 3 steps) on 16 vCPUs (AMD EPYC).", "VASP, MS2 single point with band energies (16 atoms, 12 k-points, bands at 100 k-points): 16 min on 16 vCPUs (AMD EPYC).", "Together these used 9.1 vCPU-hours."]}}